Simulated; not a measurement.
{"formula": "MgMnI4", "space_group": "R-3m", "property": "electric field gradients and quadrupole couplings", "method": {"name": "r²SCAN+U+rVV10 (U = 1.7 eV on Mn)", "program": "dft", "known_error": "In our tests on 74 crystals, none a known magnet or with a U, 83 quadrupole couplings lay typically 10% from the measured ones, but small ones can be far off, and in four salts with nearly degenerate d orbitals Fe's Mössbauer splittings were mostly 1.6 to 3 times too large."}, "notes": ["The gradients are for atoms at rest. Vzz is the tensor's principal value of largest size. A coupling is the size of eQVzz/h, for the isotope's tabulated quadrupole moment Q (Stone, IAEA, INDC(NDS)-0833, 2021). A site's number counts its element's sites in the structure's order.", "Spin–orbit coupling is left out, which can move the gradients at and beside I. In our tests it moved some heavy elements' by next to nothing, and Bi's in Bi₂Se₃ by over half.", "The gradients are those of the magnetic state, whose order, uneven filling of the orbitals or slight distortion can give a site a gradient or an asymmetry that the structure's symmetry forbids. Where it makes a site's atoms differ, the largest is given. An NQR line leaves out the hyperfine field of that order, which would split it.", "The remaining notes are on the crystal's structure and ground state.", "In our tests on five chlorides and bromides, the gap in r²SCAN with a U was up to 1.5 eV too narrow.", "With spin–orbit coupling a gap in r²SCAN+U+rVV10 is usually too narrow, so it needn't be nearer the real one than the gap without.", "r²SCAN+U+rVV10 can choose the wrong magnetic order, or give one to a crystal that really has none."], "caution": "The crystal's structure or ground state is in some doubt; see the notes after the results.", "structure": {"cell": {"a": 4.149, "c": 41.223}, "sites": [["Mg", "3a", 0, 0, 0], ["Mn", "3b", 0, 0, 0.5], ["I", "6c", 0, 0, 0.2071], ["I", "6c", 0, 0, 0.3739]], "relaxed_in": "r²SCAN+U+rVV10 (U = 1.7 eV on Mn)", "starting_structure": "a calculated one, made by putting other elements into a structure from the Materials Project or the Crystallography Open Database and relaxing it with the learned potential PET-OMat"}, "values": {"sites": {"Mg": {"Vzz_1e21_V_per_m2": 0.0}, "Mn": {"Vzz_1e21_V_per_m2": -0.029, "asymmetry": 0.0, "isotope": "55Mn", "quadrupole_coupling_size_MHz": 0.235, "highest_NQR_line_MHz": 0.07}, "I1": {"Vzz_1e21_V_per_m2": -4.66, "asymmetry": 0.0, "Vzz_axis": "along c", "isotope": "127I", "quadrupole_coupling_size_MHz": 77.5, "highest_NQR_line_MHz": 23.3}, "I2": {"Vzz_1e21_V_per_m2": -4.11, "asymmetry": 0.0, "Vzz_axis": "along c", "isotope": "127I", "quadrupole_coupling_size_MHz": 68.4, "highest_NQR_line_MHz": 20.5}}}, "ground_state": {"method": "r²SCAN+U+rVV10", "program": "dft", "energy_above_hull_meV_per_atom": 0, "magnetic_order": "ferromagnetic", "kind_of_order_is_decided_in_this_method": false}, "notes_on_the_results": {"notes": ["By Löwdin's projections, I1's p orbital along the axis of Vzz holds 1.86 electrons, and the two across it 1.83 each on average; I2's p orbital along the axis of Vzz holds 1.90 electrons, and the two across it 1.87 each on average. These counts move charge from anions to cations, so they compare only between sites with like neighbours, and to about 0.03 electron. In our tests an imbalance of under 0.2 electron followed the gradient poorly.", "At Mg, Vzz is under 0.005 in size, and is counted as zero.", "The remaining notes are on the crystal's structure and ground state.", "The magnetic order is undecided, since the lowest states are too close to rank with confidence."]}, "run_times": {"this_property": ["r²SCAN+U+rVV10 single point with electric field gradients (6 atoms, 200 k-points, spin-polarised): 78 s on 4 vCPUs (Intel Xeon).", "r²SCAN+U+rVV10 single point (6 atoms, 200 k-points, spin-polarised): 81 s on 4 vCPUs (Intel Xeon).", "Together these used 11 vCPU-minutes."]}}